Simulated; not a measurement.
{"formula": "BaNi2F8", "space_group": "C2", "property": "relaxed structure and formation energy", "method": {"name": "r²SCAN+U (U = 2.4 eV on Ni)", "program": "dft", "known_error": "On oxides and halides with a U in our tests, it missed measured formation enthalpies by 0.03 eV per atom and volumes by 1% on average. Its competing phases and elements may have used any of our builds. Put on one zero, their energies agreed within 0.13 meV per atom in nine of ten, but about one magnetic run in fifty ended in another state."}, "notes": ["A learned potential took the relaxation's first steps, and DFT finished it. No distortion of lower symmetry was looked for, except any that an order of spins or orbitals brings, so the crystal may be unstable against one.", "The hull is built from a list of measured and predicted phases of these elements, in the same method. Most of those were relaxed by a learned potential and then loosely by DFT, which in a few left the potential's cell as it was.", "The energies of the metals with a U, and of O₂, F₂ and Cl₂, each have a shift that is fitted to measured formation enthalpies.", "In our tests on fluorides of Cr and Co, the method favoured the metal's higher valence by about 0.2 eV per metal atom, which bears on the energy above the hull.", "A label such as F1 counts that element's sites, in the structure's order.", "The formation energy is relative to bcc Ba, Ni's fitted energy and F₂'s fitted energy.", "Our list of phases has no other structure of this formula, so none was compared.", "In our tests on five chlorides and bromides, the gap in r²SCAN with a U was up to 1.5 eV too narrow. We have tested no fluoride, whose gap may be several eV too narrow.", "r²SCAN+U can choose the wrong magnetic order, or give one to a crystal that really has none."], "caution": "Some of these results are doubtful; see the notes after them.", "values": {"formation_energy_eV_per_atom": -2.546, "energy_above_hull_meV_per_atom": 38, "band_gap_eV": 1.19, "gap_is_direct": false, "least_direct_gap_eV": 1.39, "density_g_per_cm3": 4.43, "volume_Å3_per_atom": 13.84, "magnetic_order": "ferromagnetic", "kind_of_order_is_decided_in_this_method": false, "net_moment_μB_per_formula_unit": 2.0, "dimensions_of_bonding": 3, "is_polar": true, "nearest_neighbours_Å": {"Ni–F": 1.77, "Ba–F": 2.69}, "neighbours": {"Ba": "10 F at 2.69 to 2.93 Å [2 more F at 3.51 Å]", "Ni": "6 F at 1.77 to 2.02 Å [NiF₆ octahedron, uneven bonds, angles 85 to 94°]", "F1": "1 Ni at 1.77 Å and 1 Ba at 2.71 Å", "F2": "1 Ni at 1.80 Å and 2 Ba at 2.69 and 2.86 Å", "F3": "2 Ni at 1.83 and 2.02 Å (139° apart) and 1 Ba at 2.93 Å", "F4": "2 Ni at 1.84 and 2.00 Å (137° apart) and 1 Ba at 2.82 Å"}, "shortest_distances_of_other_pairs_Å": {"Ni–Ni": 3.57, "Ba–Ni": 3.61}, "lowest_mixture_of_other_formulas": [{"formula": "BaNiF6", "space_group": "R-3m", "share_of_atoms": 0.727, "formation_energy_eV_per_atom": -2.687, "structure_is_from": "the Materials Project"}, {"formula": "NiF2", "space_group": "P4_2/mnm", "share_of_atoms": 0.273, "formation_energy_eV_per_atom": -2.309, "structure_is_from": "the Materials Project"}], "energy_above_that_mixture_meV_per_atom": 38}, "structure": {"cell": {"a": 12.466, "b": 4.83, "c": 5.303, "beta": 107.49}, "sites": [["Ba", "2a", 0, 0, 0], ["Ni", "4c", 0.2482, 0.0908, 0.7468], ["F", "4c", 0.1065, 0.2037, 0.663], ["F", "4c", 0.1078, 0.4793, 0.165], ["F", "4c", 0.2044, 0.7905, 0.903], ["F", "4c", 0.206, 0.9011, 0.3949]], "relaxed_in": "r²SCAN+U (U = 2.4 eV on Ni)", "before_relaxation": {"source": "a calculated one from the Alexandria database", "space_group": "C2", "cell": {"a": 12.597, "b": 4.915, "c": 5.364, "beta": 107.62}, "sites": [["Ba", "2a", 0, 0, 0], ["Ni", "4c", 0.2482, 0.0856, 0.7464], ["F", "4c", 0.1059, 0.1941, 0.6616], ["F", "4c", 0.1071, 0.479, 0.1644], ["F", "4c", 0.2047, 0.7871, 0.9071], ["F", "4c", 0.2059, 0.8953, 0.398]]}}, "notes_on_the_results": {"notes": ["Through its 10 F, Ba shares faces with 2 Ni, edges with 2 Ba and 2 Ni, and corners with 4 Ni. Through its 6 F, Ni shares a face with 1 Ba, an edge with 1 Ba, and corners with 2 Ba and 4 Ni (Ni–F–Ni 137 to 139°).", "The magnetic order is undecided, since the lowest states are too close to rank with confidence.", "The gap depends on the order: in r²SCAN+U and on the same k-points, another state, with opposed spins and no net moment, has a gap that is 0.17 eV wider.", "Occupations of the d shells' natural orbitals, out of 1 for each spin, with U = 2.4 eV on Ni: Ni, majority 1.00 × 3, 0.98, 0.51 and minority 1.00 × 3, 0.31, 0.16.", "The electrons with a U may settle in several states, and this is the lowest that a search found in this cell.", "The band gap is indirect, from the zone-boundary point k = (1, 0, 0) to a point near k = (0.25, 0.02, −0.29). Both edges of the gap belong to the majority spin. The least direct gap within one spin lies at a point near k = (0.33, 0.07, 0). Here k is in the reciprocal axes of the conventional cell."]}, "run_times": {"relaxation_and_ground_state": ["The learned potential PET-OMat, first guess at the structure, which DFT may not use (11 atoms): 10 s on 4 vCPUs (AMD EPYC).", "r²SCAN+U single point, 16 runs: from 7 s (11 atoms, 36 k-points, spin-polarised, light settings) to 26 s (11 atoms, 60 k-points, spin-polarised) on 4 vCPUs (AMD EPYC), summing to 4.7 min.", "r²SCAN+U single point, 6 runs (spin-polarised): from 12 s (22 atoms, 24 k-points, light settings) to 2.6 min (44 atoms, 96 k-points) on 16 vCPUs (AMD EPYC), summing to 4.5 min.", "r²SCAN+U search for the lowest filling of the orbitals, 3 runs (11 atoms, spin-polarised, light settings): from 16 s to 57 s (both of those: 16 k-points) on 4 vCPUs (AMD EPYC), summing to 1.8 min.", "r²SCAN+U relaxation, 2 runs (spin-polarised): 17 s (11 atoms, 60 k-points, 7 steps) and 6.5 min (44 atoms, 96 k-points, 6 steps) on 16 vCPUs (AMD EPYC).", "r²SCAN+U single point with band energies, 2 runs (11 atoms, 384 k-points, spin-polarised): 29 s (bands at 59 k-points) and 37 s (bands at 135 k-points) on 16 vCPUs (AMD EPYC).", "Together these used 3.7 vCPU-hours."]}}